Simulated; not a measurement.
{"material": "amorphous SiO₂/largely crystalline HfO₂ with an oxide layer of 75% Na and 25% Ta", "family": "dipole layers between amorphous silica and largely crystalline hafnia", "design": {"dopant": "Na", "codopant": "Ta", "share": 25}, "added_cations_1e14_per_cm2": {"Na": 5.44, "Ta": 1.81}, "method": "Learned potentials made this structure. NEP89 quenched the two films, and PET-MAD relaxed them, and then, with every mass set to 25 u, melted the middle of the stack at 5000 K, held it at 3200 K for 4.5 ps, cooled it to 1400 K in 9 ps and then to 100 K, and relaxed it. r²SCAN at 500 eV (PAW, Γ point, dipole correction) then relaxed it for up to 12 steps, towards 0.12 eV/Å. Atoms tagged 0 stayed where the potentials put them, and those tagged 2 moved as one body. The undoped stacks' and crystalline oxides' values were calculated beforehand in the DFT code, with the same PAW files. A threshold shift is the vacuum step of a blank, which is the same stack with a layer of HfO₂, less this stack's.", "check_against_measurements": "This method missed its check: for six elements, differences between mean shifts were 0.32 V off, where 0.25 was allowed and predicting no change gives 0.44. That supports a large change's direction, and not its size. The other quantities are unchecked. No measured shift was compared for Na.", "limits": "There is no silicon channel, gate metal or fixed charge, and the layer was put at the interface by hand. The potentials have no explicit long-range electrostatics. PET-MAD's energies favour large dipoles more than r²SCAN's do, so it probably exaggerates differences between layers. The slab's free faces can set its gap. The melt's height is fixed by an assumed volume for each oxide, which the added thickness mostly repeats.", "note": "This is one small glass. Its step scatters from glass to glass by 0.6 to 1.2 V, depending on the layer, so only the mean of many is a prediction. A state's shares are as the DFT code divides it among the atoms, and another division would give other shares.", "zero_of_the_shifts": "The blank only adds HfO₂ to HfO₂, which should shift nothing, yet its vacuum step lies 0.26 ± 0.05 V from that of the stack with no layer, for an unknown cause. So the zero of these shifts is unsure by about that much, and those from the blank were mostly more negative than the measured ones.", "threshold_shift_of_all_cells_V": {"mean": -1.334, "standard_error": 0.088, "cells": 127, "mean_from_the_stack_with_no_layer": -1.066}, "r2SCAN": {"vacuum_step_hafnia_less_silica_eV": -1.909, "slab_gap_eV": 2.562, "highest_filled_state_shares": {"Si": 0.05, "O": 0.93, "Hf": 0.0, "Na": 0.02, "Ta": 0.0}, "lowest_empty_state_shares": {"Si": 0.0, "O": 0.39, "Hf": 0.46, "Na": 0.13, "Ta": 0.01}, "threshold_shift_V": -0.174, "largest_force_left_eV_per_angstrom": 0.099, "dopants": {"Na": {"effective_coordination_number": 4.98, "oxygen_bond_angstrom": 2.408, "share_of_its_oxygens_on_Si": 0.5, "share_of_its_oxygens_on_Hf": 0.78}, "Ta": {"effective_coordination_number": 4.97, "oxygen_bond_angstrom": 1.946, "share_of_its_oxygens_on_Si": 0.18, "share_of_its_oxygens_on_Hf": 0.82}}, "Si_O_Si_bridges": 39, "oxygens_on_one_Si": 18, "O_O_bonds": 0}, "structure_from_the_learned_potentials": {"cell_angstrom": [10.5, 10.5, 28.0], "elements": "Si Si Si O O Si O Si O O O O O Si O Si O Si O O O Si O O Si O O O O O Si Si Si O Si Si O Si O O O O Si O Si O O O O O Si Si O O O Si Si O O O Si O O Si O O O O O O O O Hf O O O Hf O O O O O O O O O O O Hf Hf O O O O Hf O Hf Hf Hf Hf Hf O O O O Hf O Hf O Hf Hf O O O O Hf O O Hf O Hf Hf Hf O O Hf Hf O Hf Hf O O O O Hf O O O O O O O O O Na Ta O Na Na O O O Na Ta O O Na O O Na", "tags": "1000001001111010101000100000111111001100000110100011111111101111011010001222122122122221111112211121212112121222112111222112211122122121112212211111111111111111", "positions_angstrom": [[4.797, 6.369, 11.607], [4.351, 6.326, 8.588], [2.448, 8.462, 7.739], [2.838, 4.144, 5.899], [7.627, 9.33, 5.041], [5.653, 1.527, 7.488], [6.061, 1.262, 12.154], [7.677, 0.293, 5.735], [6.146, 0.677, 6.169], [5.842, 2.797, 17.986], [8.599, 5.746, 12.218], [4.003, 6.35, 10.187], [5.396, 7.854, 11.886], [7.079, 5.138, 5.841], [7.351, 9.512, 12.495], [1.261, 4.443, 6.148], [2.256, 3.914, 10.073], [0.442, 7.311, 6.089], [4.071, 10.316, 10.8], [1.574, 8.473, 6.355], [0.241, 3.421, 5.347], [9.214, 2.897, 5.664], [7.759, 3.797, 10.486], [8.537, 1.519, 5.005], [8.112, 7.9, 5.671], [5.745, 7.101, 8.429], [7.882, 7.853, 7.292], [10.353, 6.924, 7.54], [10.252, 3.575, 10.018], [3.235, 10.081, 15.685], [0.17, 7.409, 9.082], [9.825, 9.518, 14.041], [7.594, 5.318, 11.027], [0.709, 6.017, 9.825], [7.291, 6.694, 8.281], [4.309, 4.074, 6.577], [1.361, 1.836, 11.618], [3.761, 9.682, 14.208], [3.362, 9.729, 8.087], [4.557, 2.524, 6.89], [8.149, 4.062, 5.28], [8.451, 0.153, 7.153], [8.473, 1.536, 8.022], [9.643, 8.091, 10.015], [3.733, 0.248, 9.267], [7.405, 5.312, 7.433], [1.471, 8.391, 9.006], [3.285, 7.091, 7.653], [7.002, 2.208, 8.091], [9.685, 7.836, 5.237], [6.286, 8.485, 13.082], [8.993, 2.767, 10.6], [7.777, 6.326, 9.764], [2.951, 8.374, 13.713], [8.999, 2.263, 12.139], [9.034, 3.435, 15.738], [4.513, 0.944, 11.913], [8.883, 1.427, 9.604], [1.502, 6.197, 14.9], [4.376, 4.826, 8.012], [2.48, 2.423, 10.638], [6.048, 5.333, 11.57], [5.174, 0.726, 8.762], [0.91, 4.484, 9.374], [0.984, 4.418, 7.768], [2.638, 1.434, 9.342], [3.89, 2.399, 11.476], [9.368, 2.627, 7.262], [0.618, 3.849, 13.634], [7.318, 6.586, 5.107], [1.026, 5.926, 5.511], [5.529, 4.662, 5.652], [3.865, 8.891, 17.609], [3.716, 6.302, 21.173], [6.203, 1.056, 22.932], [3.716, 9.801, 21.175], [9.504, 0.627, 16.4], [6.245, 6.302, 20.975], [0.998, 6.298, 20.996], [1.992, 8.309, 18.119], [6.202, 4.553, 22.929], [3.403, 1.048, 22.993], [4.458, 2.282, 16.03], [8.643, 8.05, 22.995], [0.957, 4.548, 22.952], [6.203, 8.058, 22.925], [8.972, 2.795, 21.181], [7.494, 7.944, 18.417], [8.474, 9.708, 19.053], [7.738, 0.904, 13.243], [9.965, 8.182, 19.441], [7.969, 5.447, 18.723], [5.72, 5.736, 17.082], [6.245, 9.809, 20.971], [2.254, 6.299, 22.576], [8.454, 9.988, 14.9], [4.477, 4.026, 17.242], [8.609, 6.355, 14.192], [10.09, 1.047, 21.476], [1.572, 4.148, 15.329], [7.496, 9.8, 22.56], [9.825, 9.388, 17.474], [0.999, 9.8, 20.995], [8.192, 4.505, 14.909], [2.53, 3.389, 17.344], [2.254, 2.797, 22.575], [6.754, 1.635, 14.765], [10.087, 4.546, 21.478], [5.374, 10.151, 17.148], [7.495, 6.3, 22.562], [2.254, 9.799, 22.576], [8.972, 9.798, 21.179], [5.353, 9.272, 14.184], [4.886, 4.847, 19.278], [6.247, 2.798, 20.973], [2.724, 1.352, 16.567], [3.647, 4.81, 15.368], [0.419, 10.337, 14.922], [7.495, 2.796, 22.562], [3.403, 8.049, 22.992], [4.834, 4.551, 21.456], [0.481, 1.848, 13.375], [9.137, 6.888, 18.001], [1.0, 2.793, 20.993], [3.718, 2.8, 21.177], [1.042, 9.889, 18.703], [6.246, 1.379, 16.671], [9.872, 0.715, 19.425], [4.833, 8.053, 21.454], [4.835, 1.051, 21.456], [4.913, 7.808, 19.096], [0.959, 8.05, 22.953], [8.641, 4.546, 22.993], [9.868, 7.948, 13.717], [10.088, 8.049, 21.478], [8.394, 2.523, 16.927], [1.882, 2.133, 14.898], [9.436, 2.099, 14.792], [0.959, 1.051, 22.953], [8.645, 1.046, 22.994], [9.757, 0.034, 12.756], [8.973, 6.299, 21.183], [3.402, 4.551, 22.991], [7.772, 0.293, 17.609], [0.715, 2.89, 18.61], [3.248, 6.658, 14.62], [6.907, 7.29, 14.005], [0.099, 7.012, 11.8], [5.106, 3.432, 13.648], [4.001, 7.525, 16.095], [0.782, 1.047, 17.293], [8.889, 6.932, 16.129], [6.863, 8.573, 16.068], [6.113, 6.261, 18.796], [3.69, 0.487, 13.25], [3.906, 5.938, 12.897], [8.722, 9.835, 10.648], [10.37, 4.121, 16.433], [2.925, 0.2, 18.338], [7.672, 3.112, 19.109]]}, "structure_after_r2SCAN": {"cell_angstrom": [10.5, 10.5, 28.0], "elements": "Si Si Si O O Si O Si O O O O O Si O Si O Si O O O Si O O Si O O O O O Si Si Si O Si Si O Si O O O O Si O Si O O O O O Si Si O O O Si Si O O O Si O O Si O O O O O O O O Hf O O O Hf O O O O O O O O O O O Hf Hf O O O O Hf O Hf Hf Hf Hf Hf O O O O Hf O Hf O Hf Hf O O O O Hf O O Hf O Hf Hf Hf O O Hf Hf O Hf Hf O O O O Hf O O O O O O O O O Na Ta O Na Na O O O Na Ta O O Na O O Na", "tags": "1000001001111010101000100000111111001100000110100011111111101111011010001222122122122221111112211121212112121222112111222112211122122121112212211111111111111111", "positions_angstrom": [[4.72, 6.291, 11.583], [4.351, 6.326, 8.588], [2.448, 8.462, 7.739], [2.838, 4.144, 5.899], [7.627, 9.33, 5.041], [5.653, 1.527, 7.488], [5.924, 1.238, 12.205], [7.677, 0.293, 5.735], [6.146, 0.677, 6.169], [5.678, 2.622, 17.958], [8.54, 5.618, 12.184], [3.94, 6.306, 10.164], [5.276, 7.788, 11.858], [7.079, 5.138, 5.841], [7.214, 9.462, 12.439], [1.261, 4.443, 6.148], [2.182, 3.867, 10.106], [0.442, 7.311, 6.089], [4.024, 10.278, 10.778], [1.574, 8.473, 6.355], [0.241, 3.421, 5.347], [9.214, 2.897, 5.664], [7.67, 3.72, 10.448], [8.537, 1.519, 5.005], [8.112, 7.9, 5.671], [5.745, 7.101, 8.429], [7.882, 7.853, 7.292], [10.353, 6.924, 7.54], [10.169, 3.607, 10.011], [3.077, 9.916, 15.644], [0.177, 7.397, 9.084], [9.697, 9.391, 13.975], [7.529, 5.244, 10.982], [0.725, 6.008, 9.817], [7.291, 6.694, 8.281], [4.309, 4.074, 6.577], [1.222, 1.742, 11.554], [3.624, 9.533, 14.168], [3.362, 9.729, 8.087], [4.557, 2.524, 6.89], [8.149, 4.062, 5.28], [8.451, 0.153, 7.153], [8.473, 1.536, 8.022], [9.632, 8.044, 10.023], [3.717, 0.251, 9.255], [7.405, 5.312, 7.433], [1.465, 8.391, 9.001], [3.285, 7.091, 7.653], [7.002, 2.208, 8.091], [9.685, 7.836, 5.237], [6.177, 8.413, 13.04], [8.944, 2.74, 10.59], [7.76, 6.287, 9.762], [2.822, 8.226, 13.656], [8.915, 2.202, 12.118], [8.883, 3.296, 15.689], [4.392, 0.875, 11.936], [8.889, 1.403, 9.594], [1.37, 6.054, 14.85], [4.376, 4.826, 8.012], [2.377, 2.364, 10.64], [5.987, 5.283, 11.52], [5.159, 0.748, 8.774], [0.871, 4.471, 9.372], [0.984, 4.418, 7.768], [2.603, 1.416, 9.328], [3.746, 2.329, 11.541], [9.368, 2.627, 7.262], [0.509, 3.72, 13.59], [7.318, 6.586, 5.107], [1.026, 5.926, 5.511], [5.529, 4.662, 5.652], [3.698, 8.729, 17.55], [3.522, 6.106, 21.103], [6.009, 0.86, 22.862], [3.522, 9.605, 21.105], [9.344, 0.476, 16.335], [6.051, 6.106, 20.905], [0.804, 6.102, 20.926], [1.805, 8.134, 17.993], [6.008, 4.357, 22.859], [3.209, 0.852, 22.923], [4.298, 2.117, 15.986], [8.449, 7.854, 22.925], [0.763, 4.352, 22.882], [6.009, 7.862, 22.855], [8.778, 2.599, 21.111], [7.315, 7.765, 18.354], [8.282, 9.537, 18.978], [7.628, 0.836, 13.216], [9.791, 8.01, 19.375], [7.812, 5.281, 18.656], [5.558, 5.552, 17.032], [6.051, 9.613, 20.901], [2.06, 6.103, 22.506], [8.32, 9.859, 14.823], [4.308, 3.85, 17.213], [8.488, 6.231, 14.131], [9.896, 0.851, 21.406], [1.434, 4.006, 15.289], [7.302, 9.604, 22.49], [9.628, 9.211, 17.41], [0.805, 9.604, 20.925], [8.042, 4.369, 14.858], [2.367, 3.216, 17.311], [2.06, 2.602, 22.505], [6.648, 1.514, 14.762], [9.893, 4.351, 21.408], [5.191, 9.998, 17.134], [7.301, 6.104, 22.492], [2.06, 9.603, 22.506], [8.778, 9.602, 21.109], [5.227, 9.163, 14.157], [4.711, 4.672, 19.22], [6.053, 2.602, 20.903], [2.564, 1.187, 16.531], [3.501, 4.653, 15.324], [0.284, 10.19, 14.877], [7.301, 2.6, 22.492], [3.209, 7.853, 22.922], [4.64, 4.356, 21.386], [0.37, 1.715, 13.329], [8.978, 6.733, 17.934], [0.806, 2.597, 20.923], [3.524, 2.604, 21.107], [0.858, 9.694, 18.63], [6.075, 1.22, 16.634], [9.681, 0.537, 19.361], [4.639, 7.857, 21.384], [4.641, 0.855, 21.386], [4.733, 7.629, 19.036], [0.764, 7.854, 22.883], [8.447, 4.35, 22.923], [9.736, 7.822, 13.659], [9.894, 7.853, 21.408], [8.262, 2.374, 16.883], [1.733, 1.984, 14.873], [9.309, 1.972, 14.74], [0.765, 0.855, 22.883], [8.451, 0.85, 22.924], [9.64, -0.071, 12.707], [8.779, 6.103, 21.113], [3.208, 4.355, 22.921], [7.604, 0.123, 17.532], [0.541, 2.702, 18.547], [3.12, 6.508, 14.566], [6.817, 7.206, 13.936], [0.058, 6.883, 11.799], [4.976, 3.302, 13.652], [3.889, 7.375, 16.033], [0.618, 0.861, 17.239], [8.732, 6.791, 16.072], [6.7, 8.43, 16.012], [5.956, 6.089, 18.735], [3.538, 0.352, 13.229], [3.835, 5.811, 12.861], [8.702, 9.792, 10.628], [10.216, 3.988, 16.383], [2.744, 0.016, 18.307], [7.519, 2.955, 19.039]]}, "run_times": ["melt and quench of 2 cells with the learned potential PET-MAD, 64 runs (160 atoms): 1,994 to 6,026 s each on 4 vCPUs (AMD EPYC, Intel Xeon).", "r²SCAN relaxation, 127 runs (160 atoms): 106 to 1,113 s each on 16 vCPUs (AMD EPYC, Intel Xeon).", "HSE06 single point, 4 runs (160 atoms): 590 to 739 s each on 16 vCPUs (AMD EPYC, Intel Xeon)."]}